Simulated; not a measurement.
{"formula": "Ti6ZnGa2", "space_group": "C2/m", "property": "Bader charges", "method": {"name": "r²SCAN, with Bader's analysis of the density", "program": "our DFT code", "known_error": "In our tests on over 100 crystals, our DFT code's and VASP's mean charges of an element differed by 0.01 e in the median, and by about 0.3 e at most, in perchlorates, where our DFT code's match a calculation with all the electrons."}, "notes": ["Sites are numbered by element in the order of the structure's list, and are given only where an element's atoms differ by 0.05 e or more.", "A Bader charge is not an oxidation state: in a salt it's usually smaller, and in an alloy it also counts how the atoms share the space.", "Our own script averages the atoms' charges, and gives any maximum of the density on a bond between two like atoms of a non-metal or metalloid to those atoms.", "Electrons between the atoms, as in an electride, count as an atom's unless the density has a maximum there."], "values": {"mean_charges_e": {"Ti": 0.62, "Zn": -0.9, "Ga": -1.4}, "charges_of_unlike_sites_e": {"Ti1": 0.81, "Ti2": 0.69, "Ti3": 0.34}, "mean_basin_volumes_Å3": {"Ti": 14.4, "Zn": 18.2, "Ga": 21.3}}, "structure": {"cell": {"a": 13.29, "b": 3.006, "c": 7.469, "beta": 99.78}, "sites": [["Ti", "4i", 0.1581, 0, 0.606], ["Ti", "4i", 0.3372, 0, 0.0572], ["Ti", "4i", 0.4817, 0, 0.6767], ["Zn", "2a", 0, 0, 0], ["Ga", "4i", 0.1777, 0, 0.2499]], "relaxed_in": "r²SCAN", "starting_structure": "a calculated one from the Alexandria database"}, "ground_state": {"method": "r²SCAN", "program": "our DFT code", "energy_above_hull_meV_per_atom": 77, "magnetic_order": "none"}, "run_times": {"this_property": ["Our DFT code, r²SCAN single point with Bader charges (9 atoms, 768 k-points): 28 s on 16 vCPUs (AMD EPYC)."]}}